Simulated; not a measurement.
{"series": "AlH(CH3)2Cl* + RuCl(CO)3* → Ru(CH3)Cl(CO)3* + AlH(CH3)Cl*, on the clean faces of conductors", "what_changes": "the face", "about": "These values are gathered from the members' own records, and the series may have further members that aren't given here. A pair of members is compared in the methods that have both. The methods disagree on it if two put it in opposite orders, each by more than any stated margin, and it's otherwise too close to tell if one is within that margin. Signs are counted likewise. A percentage is null where the mean size is within the margin. Agreement between methods doesn't show that they're right.", "quantities": [{"quantity": "the reaction's energy, in eV", "methods_and_checks": ["Plane-wave PAW DFT. rev-vdW-DF2 made the structures and vibrations, from starts that learned potentials proposed, and r²SCAN+rVV10, optB88-vdW and RPBE are single points on those structures. optB88-vdW is close kin to rev-vdW-DF2, so their agreement shows little, and RPBE has no dispersion, so it binds large fragments too weakly. A star marks what is adsorbed. Each fragment is alone in its cell on a clean face, where a film that grows is crowded and rough. Energies are electronic, with no zero-point energy unless they say so. Against 9 binding energies of H, O and small molecules on Ru, Rh and Ir, derived from measurements, the mean absolute error was 0.33 eV (29% of the mean size) in rev-vdW-DF2, 0.49 (43%) in r²SCAN+rVV10, 0.33 (29%) in optB88-vdW and 0.29 (25%) in RPBE. In rev-vdW-DF2, all of them were too strong. RPBE's error is mostly that of NH₃ and two alkanes, which it binds too weakly or not at all. In rev-vdW-DF2, 7 differences between them of over 0.2 eV (0.61 on average) were 25% off, and 100% had the right sign. So rev-vdW-DF2 missed our pass mark (0.2 eV and 25%, with differences under 50% off and 85% right in sign). Trends between faces are barely tested. No measured case had a halogen, a precursor or a large ligand, or was on Mo or a compound. In all 26 whole reactions that were checked against tabulated enthalpies (of metal halides, carbonyls and RuO₄), all four methods put the way from the gaseous precursor to the film too far uphill, by a mean 1.6 to 1.9 eV a molecule (47% to 57% of the mean size). Their spread doesn't show this error, and how it's shared among the steps is unknown."], "members": [{"member": "RuAl(100)", "rev-vdW-DF2": 0.87, "r²SCAN+rVV10": 0.93, "optB88-vdW": 0.73, "RPBE": 0.52}, {"member": "RuAl(110)", "rev-vdW-DF2": -0.66, "r²SCAN+rVV10": -0.62, "optB88-vdW": -0.7, "RPBE": -0.85}], "agreement": {"margin": 0.05, "all methods but RPBE": {"on_each_member's_sign": {"agree": 2, "disagree": 0}, "on_each_pair's_order": {"agree": 1, "disagree": 0}}, "all methods": {"on_each_member's_sign": {"agree": 2, "disagree": 0}, "on_each_pair's_order": {"agree": 1, "disagree": 0}}, "r²SCAN+rVV10 against rev-vdW-DF2": {"on_each_member's_sign": {"agree": 2, "disagree": 0}, "on_each_pair's_order": {"agree": 1, "disagree": 0}, "mean_difference": 0.05, "mean_absolute_difference_as_percent_of_the_mean_size": 6.5, "mean_absolute_difference_in_changes_between_members_as_percent_of_their_mean_size": 1.3}, "optB88-vdW against rev-vdW-DF2": {"on_each_member's_sign": {"agree": 2, "disagree": 0}, "on_each_pair's_order": {"agree": 1, "disagree": 0}, "mean_difference": -0.09, "mean_absolute_difference_as_percent_of_the_mean_size": 11.8, "mean_absolute_difference_in_changes_between_members_as_percent_of_their_mean_size": 6.5}, "RPBE against rev-vdW-DF2": {"on_each_member's_sign": {"agree": 2, "disagree": 0}, "on_each_pair's_order": {"agree": 1, "disagree": 0}, "mean_difference": -0.27, "mean_absolute_difference_as_percent_of_the_mean_size": 35.3, "mean_absolute_difference_in_changes_between_members_as_percent_of_their_mean_size": 10.5}}}]}